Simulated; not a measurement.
{"formula": "HgO2", "space_group": "C2/m", "property": "spin–orbit splittings at the band edges", "method": {"name": "r²SCAN with spin–orbit coupling", "program": "dft", "known_error": "In our tests on 11 semiconductors with no atom heavier than tellurium, r²SCAN's split-off energies were typically 5% under the measured ones (in Carrier and Wei, arXiv:cond-mat/0403409), while its gaps are usually too narrow, and its spin splittings have had only one test against measurement (Sakano et al., arXiv:1205.3005)."}, "notes": ["The bands, and so the gap, were made self-consistent with spin–orbit coupling, with no atom moved.", "The crystal has an inversion, which with time reversal keeps every level twofold, so no band's spins are split.", "Coordinates of k are in the reciprocal axes of the conventional cell.", "The remaining notes are on the crystal's structure and ground state.", "A real form can lie above another if it is made at high pressure or temperature. DFT can also misrank two forms, as r²SCAN puts rutile above anatase, and hcp Co above bcc."], "caution": "The crystal's structure or ground state is in some doubt; see the notes after the results.", "values": {"r²SCAN_gap_without_the_coupling_eV": 0.74, "r²SCAN_gap_with_the_coupling_eV": 0.73, "valence_top_at": "zone-boundary point k = (0.5, 0.5, −0.5)", "conduction_bottom_at": "near k = (0.1, 0, −0.41)", "valence_spin_splitting_meV": 0, "valence_spin_splitting_coefficient_α_eV_Å": 0, "conduction_spin_splitting_meV": 0, "conduction_spin_splitting_coefficient_α_eV_Å": 0}, "structure": {"cell": {"a": 4.685, "b": 4.915, "c": 4.093, "beta": 115.03}, "sites": [["Hg", "2a", 0, 0, 0], ["O", "4i", 0.4796, 0, 0.313]], "relaxed_in": "r²SCAN+rVV10", "starting_structure": "a measured one from the Crystallography Open Database"}, "ground_state": {"method": "r²SCAN+rVV10", "program": "dft", "energy_above_hull_meV_per_atom": 320, "magnetic_order": "none"}, "notes_on_the_results": {"notes": ["Without the coupling, neither edge is a threefold level that lies clear of the other bands, so no split-off energy is given.", "The remaining notes are on the crystal's structure and ground state.", "The crystal's relaxation moved far from the starting structure.", "Its cell's c ends 16% longer than in the measured structure from which it began, which is beyond the usual error.", "Another structure of this formula, a measured one (COD 1539442) in space group Pbca, lies 18 meV per atom below the crystal.", "At its size, the gap in r²SCAN+rVV10 is typically 20 to 40% too narrow, by our tests, and can be under half the real one."]}, "run_times": {"this_property": ["r²SCAN single point, 2 runs (3 atoms): 6 s (243 k-points) and 10 s (896 k-points) on 4 vCPUs (Intel Xeon).", "r²SCAN single point with band energies, 3 runs (3 atoms, 567 k-points): from 6 s (bands at 15 k-points) to 11 s (bands at 774 k-points) on 4 vCPUs (Intel Xeon), summing to 25 s.", "r²SCAN+SOC single point with band energies (3 atoms, 360 k-points, with a search for the band edges over many further k-points): 14 s on 4 vCPUs (Intel Xeon).", "Together these used 3.7 vCPU-minutes."]}}